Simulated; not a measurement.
{"formula": "TiCuAuZn", "space_group": "F-43m", "property": "Mössbauer parameters", "of": {"nucleus": "197Au"}, "method": {"name": "r²SCAN", "program": "dft", "known_error": "In our tests on ten salts, and no alloy, its splittings missed the measured ones by 0.4 mm/s on average, and by as much where they were small."}, "notes": ["The parameters are for atoms at rest. They are calculated with harder PAW data than usual. Velocities are for the γ ray of 77.3 keV.", "The line was fitted to shifts from −1.47 to +2.45 mm/s, so one outside that range may be further off.", "The values leave out spin–orbit coupling."], "values": {"sites": {"Au": {"isomer_shift_mm_per_s": null, "quadrupole_splitting_mm_per_s": 0}}}, "structure": {"cell": {"a": 6.175}, "sites": [["Ti", "4a", 0, 0, 0], ["Cu", "4c", 0.25, 0.25, 0.25], ["Au", "4d", 0.75, 0.75, 0.75], ["Zn", "4b", 0.5, 0.5, 0.5]], "relaxed_in": "r²SCAN", "starting_structure": "a calculated one from the Alexandria database"}, "ground_state": {"method": "r²SCAN", "program": "dft", "energy_above_hull_meV_per_atom": 28, "magnetic_order": "none"}, "notes_on_the_results": {"notes": ["At Au the isomer shift comes out as +5.00 mm/s.", "By Löwdin's projections, Au's d orbitals hold 9.58 electrons. These counts move charge from anions to cations, so they compare only between sites with like neighbours, and to about 0.03 electron.", "The isomer shift is against a source in Pt, from the density at the nucleus by a straight line that is fitted to the measured shifts of 12 sites. It misses those by nearly a fifth of their range, so the shift isn't given as a value."]}, "run_times": {"this_property": ["r²SCAN single point with electric field gradients, 2 runs (4 atoms, 800 eV cutoff): 44 s (19×19×19 k-mesh) and 1.7 min (26×26×26 k-mesh) on 4 vCPUs (AMD EPYC).", "r²SCAN single point (4 atoms, 15×15×15 k-mesh): 14 s on 4 vCPUs (AMD EPYC).", "Together these used 11 vCPU-minutes."]}}